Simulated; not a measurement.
{"formula": "Sr3Cr2O8", "space_group": "P1", "property": "band gap and magnetic moments under pressure", "method": {"name": "r²SCAN+U (U = 1 eV on Cr), from cells of slightly less and more volume with the shape and atoms relaxed, at 0 K", "program": "dft", "known_error": "In our tests of r²SCAN on nine mostly stiff crystals without moments, the gap's dE/d ln V was on average 1.0 eV from the measured one and its dE/dP 7 meV per GPa, though a soft crystal's error per GPa can be many times that, and those tests say nothing of a magnet's slopes."}, "notes": ["The remaining notes are on the crystal's structure and ground state.", "r²SCAN+U can choose the wrong magnetic order, or give one to a crystal that really has none."], "caution": "Some of these results are doubtful; see the notes after them.", "structure": {"cell": {"a": 5.562, "b": 5.563, "c": 7.449, "alpha": 67.98, "beta": 68.14, "gamma": 59.99}, "sites": [["Sr", "1a", 0, 0, 0], ["Sr", "1a", 0.168, 0.2017, 0.3907], ["Sr", "1a", 0.7625, 0.7949, 0.6095], ["Cr", "1a", 0.3717, 0.4036, 0.7832], ["Cr", "1a", 0.5597, 0.5928, 0.217], ["O", "1a", 0.2244, 0.7652, 0.6968], ["O", "1a", 0.2008, 0.715, 0.3129], ["O", "1a", 0.2476, 0.3165, 0.0303], ["O", "1a", 0.2572, 0.2562, 0.6866], ["O", "1a", 0.5976, 0.6768, 0.9698], ["O", "1a", 0.693, 0.7402, 0.2971], ["O", "1a", 0.7315, 0.2824, 0.7018], ["O", "1a", 0.712, 0.2322, 0.3054]], "relaxed_in": "r²SCAN+U (U = 1 eV on Cr)", "starting_structure": "a calculated one from the Alexandria database"}, "values": {"gap_slope_with_pressure_meV_per_GPa": null, "gap_slope_with_log_volume_eV": null, "least_direct_gap_slope_with_log_volume_eV": 0.27, "log_moment_slope_with_log_volume": 0.17, "hydrostatic_bulk_modulus_GPa": 84.9}, "ground_state": {"method": "r²SCAN+U", "program": "dft", "energy_above_hull_meV_per_atom": 0, "band_gap_eV": 0.49, "magnetic_order": "ferromagnetic"}, "notes_on_the_results": {"notes": ["With 2% less and more volume (steps of 0.02 in ln V), and the shape and atoms relaxed, in the same magnetic order, the pressure changes by +1.79 and −1.60 GPa, which is a bulk modulus of 84.9 GPa. Each 1% of volume changes a by 0.41%, b by 0.43% and c by 0.19%, and the angles too.", "The r²SCAN+U gap changes by +1 meV when squeezed and by +7 meV when stretched. Those make no single slope. The squeezed side alone gives a dE/d ln V of −0.07 eV and the stretched side 0.34, and neither counts as a result.", "The least direct gap changes by −3 meV when squeezed and by +7 meV when stretched, so its dE/d ln V is 0.27 eV and its dE/dP is −3.1 meV per GPa. The two sides differ, so that slope is rough.", "The integral of the spin density's size, which is 0.19 μB per atom, changes by −0.34% when squeezed and by +0.35% when stretched, so d ln m/d ln V is 0.17. The net moment doesn't change.", "Its elastic constants didn't settle whether the structure is mechanically stable, and these results are for it with its symmetry kept.", "A slope of under 1 eV in the volume is within the method's error, so even its sign is unsure.", "The remaining notes are on the crystal's structure and ground state.", "In our tests on oxides of tetravalent or pentavalent Cr, so narrow a gap in r²SCAN with a U was typically a quarter of HSE06's. So it may be several times too narrow, though the only one that we could set against measurement was too wide."]}, "run_times": {"this_property": ["r²SCAN+U relaxation in a fixed cell, 9 runs (13 atoms, 245 k-points, spin-polarised): from 38 s (1 step) to 2.7 min (10 steps) on 16 vCPUs (AMD EPYC), summing to 16 min.", "r²SCAN+U single point with band energies, 3 runs (13 atoms, 245 k-points, spin-polarised): from 40 s to 58 s (both of those: bands at 95 k-points) on 16 vCPUs (AMD EPYC), summing to 2.5 min.", "Together these used 4.9 vCPU-hours."]}}